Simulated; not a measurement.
{"formula": "Ba2HfTiO6", "space_group": "P4mm", "property": "point defect", "of": {"defect": "Ba vacancy"}, "method": {"name": "HSE06 supercell at one k-point, with the atoms held where r²SCAN left them after a search in PBEsol, and corrected for its size", "program": "VASP 6.6.1, with our DFT code for the band gap and the permittivities, and pydefect 0.10.1 for the correction"}, "notes": ["Charges from +2 to −2 were calculated, in a supercell of 80 atoms whose images lie 11.5 Å apart. There, at one mean-value k-point, away from Γ, VASP relaxed 36 defect structures with PBEsol, and then, with r²SCAN, the best at each charge that the defect held. A relaxation stops, often at its first step in the second functional, once it is predicted to gain under 4 meV more in the first or 8 meV in the second, and that gain is counted. One that runs out of steps may have up to 50 meV left. The size correction (after Kumagai and Oba) uses a static permittivity of 24 to 56 by axis.", "At a charge of 0 or above, the vacancy's holes can bond the anions around it in many ways. So further starting structures brought those anions together, or moved one towards the empty site. The most promising new structures, if any, were also relaxed in r²SCAN, and count where it finds them clearly lower. A still lower one isn't ruled out.", "Only the nearest neighbours are listed, so longer bonds may be left out.", "The remaining notes are on the crystal's structure and ground state.", "The gap in r²SCAN is typically 20 to 30% too narrow, by our tests."], "caution": "Some of these results are doubtful; see the notes after them.", "values": {"host_band_gap_eV": 4.05, "stable_charges": null, "transition_levels": [{"charges": "+2/+1", "above_valence_band_eV": 0.59, "below_conduction_band_eV": 3.47}, {"charges": "+1/-2", "above_valence_band_eV": null, "below_conduction_band_eV": null}]}, "structure": {"cell": {"a": 5.75, "c": 4.173}, "sites": [["Ba", "2c", 0.5, 0, 0], ["Hf", "1a", 0, 0, 0.4912], ["Ti", "1b", 0.5, 0.5, 0.529], ["O", "1a", 0, 0, 0.9874], ["O", "1b", 0.5, 0.5, 0.9613], ["O", "4d", 0.257, 0.257, 0.4826]], "relaxed_in": "r²SCAN", "starting_structure": "a calculated one, made by putting other elements into a structure from the Materials Project or the Crystallography Open Database and relaxing it with the learned potential PET-OMat"}, "ground_state": {"method": "r²SCAN", "program": "our DFT code", "energy_above_hull_meV_per_atom": 2, "magnetic_order": "none"}, "notes_on_the_results": {"notes": ["VASP then ran HSE06 on five of the defect's structures and on the perfect cell, with the atoms held. Those are the states that were stable in r²SCAN or might become so, and the hybrid hasn't tested any other charge. The valence-band top is the perfect cell's highest level, moved by r²SCAN's step from its k-point to the true top, and the gap of 4.1 eV is HSE06's by our DFT code. These values leave out spin–orbit coupling, which hardly changes the ground state's gap.", "The study in r²SCAN has these doubts. The closed shell at a charge of 0 came out unstable beside a stable open one, from whose structure it wasn't started. So a lower form or spin of it may have been missed, and its energy and levels aren't settled. The hybrid ran only on its structures, so a level beside a charge of 0 isn't settled here either.", "As the Fermi level rises through the gap, the defect's charge seems to go from +2 to +1, then −2. (+2/+1) lies 0.59 eV above the valence-band top and 3.47 eV below the conduction-band bottom. (+1/−2) isn't settled, and came out 0.67 eV above the valence-band top and 3.38 eV below the conduction-band bottom. It takes more than one electron at once (negative U), and there the charge 0 lies 0.02 eV higher and −1 lies 0.35 eV higher.", "Counting from the valence-band top, the study from r²SCAN's energies, in the same gap, has (+2/+1) at 0.39 eV; (+1/−2) at 0.62 eV. Not all of that study's levels are settled.", "At a charge of −2, its 12 nearest O (at first 2.86 to 2.97 Å away) move about 0.1 Å outwards, and its 2 nearest Ti (at first 3.48 Å away) move about 0.05 Å inwards. At a charge of +1, with one unpaired electron and 84% of the atoms' spin on two O, one O atom nearby moves 1.5 Å, and then has 1 O at 1.37 Å. At a charge of +2, one O atom nearby moves 1.8 Å towards the site, and then has 2 O at 1.49 Å.", "At a charge of +1, HSE06 leaves a force of 1.7 eV/Å, net of any in the perfect cell, on an atom, so that state might gain up to some tenths of an eV by relaxing.", "In the study in r²SCAN, the last hole at a charge of +2 is bound hardly more deeply, if at all, than one that traps itself in the perfect crystal, which gains 0.26 eV with its self-interaction avoided. So it may belong or pass to the host, and that charge may not be stable. In such a compound of Ti, HSE06's gap may be too wide as well as too narrow, and the levels' depths err with it."], "on_the_method": {"known_error": "This sort of defect wasn't checked systematically, but donors' levels deeper than 0.1 eV were 0.3 eV from measured ones on average, and anion vacancies' 0.5 eV."}}, "run_times": {"this_property": ["Our DFT code, r²SCAN single point (10 atoms, 72 k-points): 6 s on 4 vCPUs (AMD EPYC 9R45).", "Our DFT code, HSE06 single point with band energies (10 atoms, 64 k-points, bands at 1 k-point): 40 s on 16 vCPUs (AMD EPYC).", "Our DFT code, r²SCAN single point with band energies (10 atoms, 175 k-points, bands at 4 k-points): 6 s on 4 vCPUs (AMD EPYC 9R45).", "Our DFT code, r²SCAN DFPT Γ-point phonons, permittivity and Born charges with their ground state (10 atoms, 175 k-points, further k-points of its own for the field's response): 68 s on 4 vCPUs (AMD EPYC 9R45).", "pydefect, finite-size charge corrections, 39 runs: 2 to 3 s each on 4 vCPUs, summing to 94 s.", "Its runs, timed or not, include those on the perfect crystal, and the semilocal search for the defect's structures."]}}